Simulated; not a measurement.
{"formula": "Y3Bi5O12", "space_group": "I-43m", "property": "relaxed structure and formation energy", "method": {"name": "r²SCAN", "program": "dft", "known_error": "On oxides and halides in our tests, it missed measured formation enthalpies by 0.07 eV per atom and volumes by 1% on average. Its competing phases and elements may have used any of our builds. Put on one zero, their energies agreed within 0.13 meV per atom in nine of ten, but about one magnetic run in fifty ended in another state."}, "notes": ["A learned potential took the relaxation's first steps, and DFT finished it. No distortion of lower symmetry was looked for, except any that an order of spins or orbitals brings, so the crystal may be unstable against one.", "The values with spin–orbit coupling rest on a further run, with no atom moved. All the others leave it out. In our tests on four compounds of Pb, formation energies lay 0.12 eV per atom below measured enthalpies on average without the coupling, and 0.03 below with it.", "The hull is built from a list of measured and predicted phases of these elements, in the same method. Most of those were relaxed by a learned potential and then loosely by DFT, which in a few left the potential's cell as it was.", "In our tests the cohesive energies of 22 transition metals missed by 0.4 eV per atom on average, and a compound carries its elements' errors in proportion.", "Without spin–orbit coupling, which lowers free atoms of Tl, Pb, Bi and Po, the cohesive energy is too high.", "A label such as Bi1 counts that element's sites, in the structure's order.", "The formation energy is relative to hcp Y (ferromagnetic in r²SCAN, unlike the real metal; the moments lower that metal by about 40 meV per Y atom), rhombohedral Bi and O₂ molecules.", "Our list of phases has no other structure of this formula, so none was compared.", "With spin–orbit coupling a gap in r²SCAN is usually too narrow, so it needn't be nearer the real one than the gap without."], "caution": "Some of these results are doubtful; see the notes after them.", "structure": {"cell": {"a": 10.988}, "sites": [["Y", "12d", 0.25, 0.5, 0], ["Bi", "8c", 0.2387, 0.2387, 0.2387], ["Bi", "12e", 0.282, 0, 0], ["O", "24g", 0.1052, 0.1052, 0.3976], ["O", "24g", 0.1379, 0.1379, 0.6541]], "relaxed_in": "r²SCAN", "before_relaxation": {"source": "a guess, made by putting other elements into another crystal's structure, and relaxing or resizing it with learned potentials", "space_group": "I-43m", "cell": {"a": 10.982}, "sites": [["Y", "12d", 0.25, 0.5, 0], ["Bi", "8c", 0.2382, 0.2382, 0.2382], ["Bi", "12e", 0.2805, 0, 0], ["O", "24g", 0.1047, 0.1047, 0.3972], ["O", "24g", 0.1383, 0.1383, 0.6541]]}}, "values": {"formation_energy_eV_per_atom": -2.28, "energy_above_hull_meV_per_atom": 0, "cohesive_energy_eV_per_atom": 5.17, "band_gap_eV": 3.25, "gap_is_direct": false, "least_direct_gap_eV": 3.27, "density_g_per_cm3": 7.53, "volume_Å3_per_atom": 16.58, "magnetic_order": "none", "formation_energy_with_spin_orbit_eV_per_atom": -2.182, "band_gap_with_spin_orbit_eV": 3.12, "least_direct_gap_with_spin_orbit_eV": 3.12, "dimensions_of_bonding": 3, "is_polar": false, "nearest_neighbours_Å": {"Bi–O": 2.07, "Y–O": 2.27}, "neighbours": {"Y": "8 O (4 at 2.27 and 4 at 2.58 Å)", "Bi1": "6 O (3 at 2.13 and 3 at 2.71 Å) [BiO₃ trigonal pyramid]", "Bi2": "4 O (2 at 2.07 and 2 at 2.26 Å) [BiO₄, all to one side, with angles of 79, 104 and 144°]", "O1": "2 Bi at 2.07 and 2.71 Å and 2 Y at 2.27 Å", "O2": "2 Bi at 2.13 and 2.26 Å (136° apart) and 2 Y at 2.58 Å"}, "shortest_distances_of_other_pairs_Å": {"Y–Bi": 3.64, "Bi–Bi": 3.74, "Y–Y": 3.88}, "lowest_mixture_of_other_formulas": [{"formula": "Bi2O3", "space_group": "P2_1/c", "share_of_atoms": 0.625, "formation_energy_eV_per_atom": -1.284, "structure_is_from": "the Materials Project"}, {"formula": "Y2O3", "space_group": "Ia-3", "share_of_atoms": 0.375, "formation_energy_eV_per_atom": -3.871, "structure_is_from": "the Materials Project"}], "energy_above_that_mixture_meV_per_atom": -26}, "notes_on_the_results": {"notes": ["Through its 8 O, Y shares edges with 4 Y and 8 Bi. Through its 6 O, Bi1 shares edges with 6 Y, and corners with 6 Bi (Bi–O–Bi 102 to 136°). Through its 4 O, Bi2 shares edges with 4 Y, and corners with 4 Bi (Bi–O–Bi 102 to 136°).", "The relaxed crystal is itself among the listed phases, one built by analogy with a form of Y₃Sb₅O₁₂.", "No moments survive from a start with parallel spins.", "The band gap is indirect, from Γ to a point near k = (0.25, 0.25, 0.25). At their nearest, the two edges' k-points lie 0.25 Å⁻¹ apart. The least direct gap lies at a point near k = (0.24, 0.22, 0.22). Here k is in the reciprocal axes of the conventional cell.", "Its band edges weren't searched for again with spin–orbit coupling, so its gap with that may be too wide.", "Without spin–orbit coupling, a wide gap in r²SCAN of an oxide of Bi is typically within about 10% of the measured edge of absorption."]}, "run_times": {"relaxation_and_ground_state": ["The learned potential PET-MAD, first guess at the structure, which DFT may not use (40 atoms): 11 s on 4 vCPUs (AMD EPYC).", "r²SCAN single point, 3 runs (40 atoms): from 16 s (2×2×2 k-mesh) to 77 s (3×3×3 k-mesh, spin-polarised) on 4 vCPUs (AMD EPYC), summing to 2.3 min.", "r²SCAN relaxation (40 atoms, 3×3×3 k-mesh, 6 steps): 18 s on 16 vCPUs (AMD EPYC).", "r²SCAN single point with band energies, 4 runs (40 atoms, 3×3×3 k-mesh): from 31 s (bands at 23 k-points) to 62 s (bands at 43 k-points) on 16 vCPUs (AMD EPYC), summing to 3.1 min.", "r²SCAN+SOC single point with band energies (40 atoms, 2×2×2 k-mesh, bands at 10 k-points): 46 s on 16 vCPUs (AMD EPYC).", "Together these used 77 vCPU-minutes."]}}